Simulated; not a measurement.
{"formula": "C14H24Cl12MnN8Nb6", "space_group": "Fm-3m", "property": "band gap and magnetic moments under pressure", "method": {"name": "r²SCAN+rVV10, from cells of slightly less and more volume with the shape and atoms relaxed, at 0 K", "program": "dft", "known_error": "In our tests of r²SCAN on nine mostly stiff crystals without moments, the gap's dE/d ln V was on average 1.0 eV from the measured one and its dE/dP 7 meV per GPa, though a soft crystal's error per GPa can be many times that, and those tests say nothing of a magnet's slopes."}, "notes": ["The remaining notes are on the crystal's structure and ground state.", "Without a U, the gap in r²SCAN+rVV10 of a compound with moments on an open d shell can be several times too narrow.", "r²SCAN+rVV10 can choose the wrong magnetic order, or give one to a crystal that really has none."], "caution": "The crystal's structure or ground state is in some doubt; see the notes after the results.", "values": {"gap_slope_with_pressure_meV_per_GPa": -289, "gap_slope_with_log_volume_eV": 9.06, "least_direct_gap_slope_with_log_volume_eV": 8.98, "log_moment_slope_with_log_volume": -0.04, "hydrostatic_bulk_modulus_GPa": 31.4}, "structure": {"cell": {"a": 15.365}, "sites": [["Mn", "4a", 0, 0, 0], ["Nb", "24e", 0.3654, 0, 0], ["C", "24e", 0.219, 0, 0], ["C", "32f", 0.1938, 0.1938, 0.1938], ["N", "8c", 0.25, 0.25, 0.25], ["N", "24e", 0.1435, 0, 0], ["H", "96k", 0.1533, 0.1533, 0.2355], ["Cl", "48i", 0.5, 0.1593, 0.1593]], "relaxed_in": "r²SCAN+rVV10", "starting_structure": "a measured one from the Crystallography Open Database"}, "ground_state": {"method": "r²SCAN+rVV10", "program": "dft", "energy_above_hull_meV_per_atom": 258, "band_gap_eV": 0.92, "magnetic_order": "ferromagnetic", "kind_of_order_is_decided_in_this_method": false}, "notes_on_the_results": {"notes": ["With 2% less and more volume (steps of 0.02 in ln V), and the shape and atoms relaxed, in the same magnetic order, the pressure changes by +0.67 and −0.59 GPa, which is a bulk modulus of 31.4 GPa.", "The r²SCAN+rVV10 gap changes by −180 meV when squeezed and by +183 meV when stretched, so dE/d ln V is 9.06 eV and dE/dP is −288.6 meV per GPa.", "The least direct gap changes by −178 meV when squeezed and by +181 meV when stretched, so its dE/d ln V is 8.98 eV and its dE/dP is −286.0 meV per GPa.", "The integral of the spin density's size, which is 0.08 μB per atom, changes by +0.08% when squeezed and by −0.07% when stretched, so d ln m/d ln V is −0.04. The net moment doesn't change.", "The remaining notes are on the crystal's structure and ground state.", "The magnetic order is undecided, since the lowest states are too close to rank with confidence. The spins lie 10.9 Å or more apart and hardly couple, so they would be paramagnetic at all but the lowest temperatures."]}, "run_times": {"this_property": ["r²SCAN+rVV10 relaxation in a fixed cell, 3 runs (65 atoms, 4×4×4 k-mesh, spin-polarised): from 27 s (1 step) to 56 s (5 steps) on 16 vCPUs (AMD EPYC), summing to 2.3 min.", "r²SCAN+rVV10 single point with band energies, 3 runs (65 atoms, 4×4×4 k-mesh, bands at 16 k-points, spin-polarised): 29 to 86 s each on 16 vCPUs (AMD EPYC), summing to 2.4 min.", "Together these used 75 vCPU-minutes."]}}